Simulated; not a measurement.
{"formula": "La3IrPd2Sn3", "space_group": "P-62m", "property": "Mössbauer parameters", "of": {"nucleus": "193Ir"}, "method": {"name": "r²SCAN", "program": "dft", "known_error": "These runs use's own PAW data, which differ from the ground state's."}, "notes": ["Spin–orbit coupling is left out, which can move the gradients at and beside Ir and Sn. In our tests it moved some heavy elements' by next to nothing, and Bi's in Bi₂Se₃ by over half."], "values": {"sites": {"Ir": {"isomer_shift_mm_per_s": -0.11, "quadrupole_splitting_mm_per_s": 0.51, "Vzz_1e21_V_per_m2": 3.31, "asymmetry": 0, "Vzz_axis": "along c"}}}, "structure": {"cell": {"a": 7.672, "c": 4.19}, "sites": [["La", "3f", 0.4106, 0, 0], ["Ir", "1a", 0, 0, 0], ["Pd", "2d", "1/3", "2/3", 0.5], ["Sn", "3g", 0.7558, 0, 0.5]], "relaxed_in": "r²SCAN", "starting_structure": "a calculated one from the Open Quantum Materials Database"}, "ground_state": {"method": "r²SCAN", "program": "dft", "energy_above_hull_meV_per_atom": 0, "magnetic_order": "none"}, "notes_on_the_results": {"notes": ["The parameters are for atoms at rest. Velocities are for the γ ray of 73 keV. The splitting has the sign of eQVzz, for the ground level's tabulated quadrupole moment Q of +751 mb (Stone, IAEA, INDC(NDS)-0833, 2021).", "By Löwdin's projections in the DFT code, Ir's d orbitals hold 8.10 electrons, and dxy + dx²−y² − (dxz + dyz)/2 − dz² is +0.14, with z along the axis of Vzz. These counts move charge from anions to cations, so they compare only between sites with like neighbours, and to about 0.03 electron. A positive imbalance makes Vzz more positive, but uneven p orbitals, which aren't counted, often outweigh it.", "The isomer shift is against Ir metal, from the density at the nucleus by a straight line that is fitted to the measured shifts of 7 sites. So few sites make the known error itself unsure, and five of them are complex ions, which we calculated in salts of our own choice."]}, "run_times": {"this_property": ["r²SCAN single point with electric field gradients (9 atoms, 2,420 k-points): 2.5 min on 4 vCPUs (Intel Xeon).", "r²SCAN single point with electric field gradients on a coarser k-mesh as a check (9 atoms, 1,215 k-points): 3.0 min on 4 vCPUs (Intel Xeon).", "r²SCAN single point (9 atoms, 588 k-points): 51 s on 4 vCPUs (AMD EPYC).", "Together these used 25 vCPU-minutes."]}}